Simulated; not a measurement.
{"formula": "CuAsP", "space_group": "P2_1/c", "property": "electric field gradients and quadrupole couplings", "method": {"name": "r²SCAN", "program": "dft", "known_error": "In our tests on 74 crystals, 83 quadrupole couplings of various elements lay typically 10% from the measured ones, and within 25% four times in five, though small ones can be far off."}, "notes": ["The gradients are for atoms at rest. Vzz is the tensor's principal value of largest size. A coupling is the size of eQVzz/h, for the isotope's tabulated quadrupole moment Q (Stone, IAEA, INDC(NDS)-0833, 2021)."], "values": {"sites": {"Cu": {"Vzz_1e21_V_per_m2": 4.51, "asymmetry": 0.54, "Vzz_axis": "at 84° to its shortest bond (to P)", "isotope": "63Cu", "quadrupole_coupling_size_MHz": 24.0, "highest_NQR_line_MHz": 12.5}, "As": {"Vzz_1e21_V_per_m2": -23.0, "asymmetry": 0.65, "isotope": "75As", "quadrupole_coupling_size_MHz": 173, "highest_NQR_line_MHz": 92.4}, "P": {"Vzz_1e21_V_per_m2": -7.89, "asymmetry": 0.19}}}, "structure": {"cell": {"a": 5.929, "b": 4.973, "c": 7.771, "beta": 111.3}, "sites": [["Cu", "4e", 0.1603, 0.0477, 0.4378], ["As", "4e", 0.2349, 0.7148, 0.7024], ["P", "4e", 0.4106, 0.1173, 0.0777]], "relaxed_in": "r²SCAN", "starting_structure": "a calculated one, made by putting other elements into a structure from the Materials Project or the Crystallography Open Database and relaxing it with the learned potential PET-OMat"}, "ground_state": {"method": "r²SCAN", "program": "dft", "energy_above_hull_meV_per_atom": 23, "magnetic_order": "none"}, "notes_on_the_results": {"notes": ["By Löwdin's projections, Cu's d orbitals hold 9.77 electrons, and dxy + dx²−y² − (dxz + dyz)/2 − dz² is 0.00, with z along the axis of Vzz. These counts move charge from anions to cations, so they compare only between sites with like neighbours, and to about 0.03 electron. A positive imbalance makes Vzz more positive, but uneven p orbitals, which aren't counted, often outweigh it.", "The remaining notes are on the crystal's structure and ground state.", "At its size, the gap in r²SCAN is typically 20 to 40% too narrow, by our tests, and can be under half the real one."]}, "run_times": {"this_property": ["r²SCAN single point with electric field gradients (12 atoms, 200 k-points): 28 s on 4 vCPUs (AMD EPYC).", "r²SCAN single point (12 atoms, 200 k-points): 42 s on 4 vCPUs (AMD EPYC).", "Together these used 4.7 vCPU-minutes."]}}